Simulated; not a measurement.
{"formula": "Mg2GaAl", "space_group": "P4/mmm", "property": "orbital make-up of the electronic states", "method": {"name": "r²SCAN, with Löwdin's projections of the states", "program": "our DFT code", "known_error": "In our tests on 61 crystals, our DFT code and VASP agreed within 0.05 eV on a centre and 1 point on a share nine times in ten, but another choice of orbitals often changes a share by 10 to 60% of itself, and typically moves a centre by 0.1 eV, or by 0.3 for an early metal's d and 0.7 for a metal's p."}, "notes": ["Our DFT code projects the states on free atoms' orbitals, made orthogonal by Löwdin's method, and our own script averages over energy, so counts and shares are approximate.", "A shell's centre is the mean energy of the middle 80% of its filled states, over all its element's atoms, and its marks are the means around their 10% and 90% points. Its count includes its share of the bonds, so a formally empty shell has one too.", "Energies are from the Fermi level, and states are counted down to −17 eV. A shell may have gaps between its marks, so its centre is a mean and needn't be a level. Weight in a distant band can pull a mark far out, and the centre too.", "Densities of states are of both spins, and are converged to about 5%, except beside narrow peaks and in dips. Those at the Fermi level are averaged over about 0.1 eV, so beside a steep edge they take in its tail.", "The rest of the states lies in shells that aren't named, such as most elements' outer s, or in no orbital, as between the atoms. Most metals' empty p shells aren't projected on, so their neighbours' counts and shares take in part of that weight."], "values": {"filled_shells": {"Ga 4s": {"electrons_per_atom": 1.4, "centre_eV": -6.14, "lower_mark_eV": -8.9, "upper_mark_eV": -1.7}, "Ga 4p": {"electrons_per_atom": 2.9, "centre_eV": -3.05, "lower_mark_eV": -6.6, "upper_mark_eV": -0.6}, "Al 3p": {"electrons_per_atom": 2.7, "centre_eV": -3.23, "lower_mark_eV": -7.4, "upper_mark_eV": -0.7}}, "states_at_the_fermi_level_per_eV_per_atom": 0.35, "mean_states_per_eV_per_atom_in_ranges_from_the_fermi_level": {"−1.5 to 0 eV": 0.35, "−0.3 to 0 eV": 0.36, "0 to 0.3 eV": 0.34, "0 to 1.5 eV": 0.35}, "shares_at_the_fermi_level_percent": {"Ga 4p": 33, "Al 3p": 28, "Ga 4s": 6, "the rest": 33}, "states_at_the_fermi_level_per_eV_per_atom_of_its_element": {"Ga 4s": 0.08, "Ga 4p": 0.46, "Al 3p": 0.4}}, "structure": {"cell": {"a": 4.218, "c": 4.172}, "sites": [["Mg", "2e", 0, 0.5, 0.5], ["Ga", "1a", 0, 0, 0], ["Al", "1c", 0.5, 0.5, 0]], "relaxed_in": "r²SCAN", "starting_structure": "a calculated one from the Alexandria database"}, "ground_state": {"method": "r²SCAN", "program": "our DFT code", "energy_above_hull_meV_per_atom": 59, "magnetic_order": "none"}, "notes_on_the_results": {"notes": ["Within 1.5 eV of the Fermi level the density of states, per eV and atom and averaged over about 0.1 eV, is highest (0.40) at the upper end of that range. Within 1.5 eV of the Fermi level it is lowest (0.32) at +0.45 eV."]}, "run_times": {"this_property": ["Our DFT code, r²SCAN single point with density of states (4 atoms, 9×9×9 k-mesh, 16×16×16 k-mesh for the density of states): 20 s on 4 vCPUs (Intel Xeon)."]}}